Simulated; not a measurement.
{"formula": "Mg6Ni16As7", "space_group": "Fm-3m", "property": "Raman spectrum", "method": {"name": "harmonic modes at Γ, from force constants by perturbation theory in r²SCAN", "program": "The DFT code, with our own scripts for the modes and their symmetries", "known_error": "In our tests on 8 metals, half of 23 measured Raman lines were met within 2.1%, but three were 13 to 15% off."}, "notes": ["Only a few kinds of bond are examined in naming a mode's motion, so it may also stretch others.", "The lines' areas aren't calculated.", "The k-points can move a metal's low modes far: in our tests a denser mesh raised one by half in one metal, and made a large imaginary one real in another."], "caution": "Some of these results are doubtful; see the notes after them.", "values": {"lines_allowed_by_symmetry": 11, "strongest_line_cm-1": null, "strongest_line_percent_of_area": null, "strongest_line_efficiency_1e-9_per_cm_per_sr": null, "total_efficiency_1e-9_per_cm_per_sr": null, "lines": [{"frequency_cm-1": 115, "symmetry": "Eg", "kinetic_energy_and_motion": "Ni 74%, Mg 26%"}, {"frequency_cm-1": 119, "symmetry": "T2g", "kinetic_energy_and_motion": "Ni 96%"}, {"frequency_cm-1": 153, "symmetry": "T2g", "kinetic_energy_and_motion": "Ni 99%"}, {"frequency_cm-1": 167, "symmetry": "T2g", "kinetic_energy_and_motion": "Ni 100%"}, {"frequency_cm-1": 178, "symmetry": "Eg", "kinetic_energy_and_motion": "Mg 74%, Ni 26%"}, {"frequency_cm-1": 192, "symmetry": "A1g", "kinetic_energy_and_motion": "Ni 98%"}, {"frequency_cm-1": 216, "symmetry": "A1g", "kinetic_energy_and_motion": "Mg 98%"}, {"frequency_cm-1": 236, "symmetry": "Eg", "kinetic_energy_and_motion": "Ni 100%; stretches Ni–As"}, {"frequency_cm-1": 236, "symmetry": "A1g", "kinetic_energy_and_motion": "Ni 100%"}, {"frequency_cm-1": 237, "symmetry": "T2g", "kinetic_energy_and_motion": "Ni 90%"}, {"frequency_cm-1": 266, "symmetry": "T2g", "kinetic_energy_and_motion": "Mg 85%, Ni 15%"}], "optical_modes_by_where_symmetry_allows_them": {"Raman": "3A1g + 3Eg + 5T2g", "infrared": "9T1u", "neither Raman nor infrared": "3A2u + 3Eu + 3T1g + 5T2u"}}, "structure": {"cell": {"a": 11.432}, "sites": [["Mg", "24e", 0.2999, 0, 0], ["Ni", "32f", 0.1183, 0.1183, 0.1183], ["Ni", "32f", 0.332, 0.332, 0.332], ["As", "4a", 0, 0, 0], ["As", "24d", 0, 0.25, 0.25]], "relaxed_in": "r²SCAN", "starting_structure": "a calculated one from the Materials Project"}, "ground_state": {"method": "r²SCAN", "program": "dft", "energy_above_hull_meV_per_atom": 8, "magnetic_order": "none"}, "notes_on_the_results": {"notes": ["In r²SCAN the crystal has no gap, so any laser would be in resonance.", "A separate calculation of its harmonic spectrum, by frozen waves, found no imaginary mode at its own wavevectors."]}, "run_times": {"this_property": ["r²SCAN DFPT Γ-point phonons with their ground state (29 atoms, 6×6×6 k-mesh): 2.6 h on 16 vCPUs (AMD EPYC)."]}}